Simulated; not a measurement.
{"formula": "Hf2ON2", "space_group": "P1", "property": "Bader charges", "method": {"name": "r²SCAN, with Bader's analysis of the density", "program": "our DFT code", "known_error": "In our tests on over 100 crystals, our DFT code's and VASP's mean charges of an element differed by 0.01 e in the median, and by about 0.3 e at most, in perchlorates, where our DFT code's match a calculation with all the electrons."}, "notes": ["Sites are numbered by element in the order of the structure's list, and are given only where an element's atoms differ by 0.05 e or more.", "A Bader charge is not an oxidation state: in a salt it's usually smaller, and in an alloy it also counts how the atoms share the space.", "Our own script averages the atoms' charges, and gives any maximum of the density on a bond between two like atoms of a non-metal or metalloid to those atoms.", "The values leave out spin–orbit coupling.", "The remaining notes are on the crystal's structure and ground state.", "The gap in r²SCAN is typically 20 to 30% too narrow, by our tests."], "values": {"mean_charges_e": {"Hf": 2.51, "O": -1.43, "N": -1.8}, "charges_of_unlike_sites_e": {"Hf1": 2.51, "Hf2": 2.55, "Hf3": 2.5, "Hf4": 2.51, "Hf5": 2.49, "Hf6": 2.51, "Hf7": 2.52, "Hf8": 2.5, "Hf9": 2.51, "Hf10": 2.49, "Hf11": 2.51, "Hf12": 2.49, "Hf13": 2.52, "Hf14": 2.53, "Hf15": 2.53, "Hf16": 2.51}, "mean_basin_volumes_Å3": {"Hf": 10.7, "O": 13.2, "N": 14.4}}, "structure": {"cell": {"a": 8.682, "b": 8.698, "c": 8.708, "alpha": 109.31, "beta": 109.46, "gamma": 109.4}, "sites": [["Hf", "1a", 0, 0, 0], ["Hf", "1a", 0.0009, 0.4946, 0.5058], ["Hf", "1a", 0.0414, 0.2893, 0.8243], ["Hf", "1a", 0.2153, 0.2554, 0.547], ["Hf", "1a", 0.2511, 0.046, 0.7928], ["Hf", "1a", 0.2645, 0.5433, 0.2958], ["Hf", "1a", 0.2831, 0.8254, 0.0491], ["Hf", "1a", 0.4671, 0.7844, 0.7496], ["Hf", "1a", 0.4935, 0.0641, 0.5754], ["Hf", "1a", 0.5007, 0.5711, 0.0822], ["Hf", "1a", 0.5311, 0.2798, 0.3179], ["Hf", "1a", 0.7155, 0.7561, 0.5416], ["Hf", "1a", 0.7454, 0.0401, 0.3], ["Hf", "1a", 0.7558, 0.5509, 0.809], ["Hf", "1a", 0.7722, 0.3156, 0.0387], ["Hf", "1a", 0.9647, 0.7889, 0.2588], ["O", "1a", 0.0047, 0.2644, 0.066], ["O", "1a", 0.0236, 0.5842, 0.3046], ["O", "1a", 0.1999, 0.7597, 0.7573], ["O", "1a", 0.4829, 0.3134, 0.5556], ["O", "1a", 0.5203, 0.8018, 0.0179], ["O", "1a", 0.7843, 0.2989, 0.779], ["O", "1a", 0.8018, 0.5505, 0.5723], ["O", "1a", 0.987, 0.0521, 0.2545], ["N", "1a", 0.0209, 0.7668, 0.0309], ["N", "1a", 0.2155, 0.9907, 0.5145], ["N", "1a", 0.2372, 0.5702, 0.0535], ["N", "1a", 0.2582, 0.5014, 0.5278], ["N", "1a", 0.2843, 0.0831, 0.0632], ["N", "1a", 0.2979, 0.3109, 0.8235], ["N", "1a", 0.4799, 0.4922, 0.2841], ["N", "1a", 0.4878, 0.8088, 0.5165], ["N", "1a", 0.5107, 0.0244, 0.3263], ["N", "1a", 0.5233, 0.0683, 0.8374], ["N", "1a", 0.7037, 0.5202, 0.0173], ["N", "1a", 0.7121, 0.7712, 0.8035], ["N", "1a", 0.7422, 0.271, 0.2511], ["N", "1a", 0.7628, 0.8131, 0.3352], ["N", "1a", 0.9743, 0.2731, 0.5635], ["N", "1a", 0.9774, 0.0066, 0.7496]], "relaxed_in": "r²SCAN", "starting_structure": "a calculated one from the Materials Project"}, "ground_state": {"method": "r²SCAN", "program": "our DFT code", "energy_above_hull_meV_per_atom": 0, "magnetic_order": "none"}, "run_times": {"this_property": ["Our DFT code, r²SCAN single point with Bader charges (40 atoms, 96 k-points): 90 s on 16 vCPUs (AMD EPYC)."]}}